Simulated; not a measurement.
{"formula": "Ta3Ni7", "space_group": "P-1", "property": "orbital make-up of the electronic states", "method": {"name": "r²SCAN, with Löwdin's projections of the states", "program": "our DFT code", "known_error": "In our tests on 61 crystals, our DFT code and VASP agreed within 0.05 eV on a centre and 1 point on a share nine times in ten, but another choice of orbitals often changes a share by 10 to 60% of itself, and typically moves a centre by 0.1 eV, or by 0.3 for an early metal's d and 0.7 for a metal's p."}, "notes": ["Our DFT code projects the states on free atoms' orbitals, made orthogonal by Löwdin's method, and our own script averages over energy, so counts and shares are approximate.", "A shell's centre is the mean energy of the middle 80% of its filled states, over all its element's atoms, and its marks are the means around their 10% and 90% points. Its count includes its share of the bonds, so a formally empty shell has one too.", "Energies are from the Fermi level, and states are counted down to −12 eV, or −17 for Ta 5d. A shell may have gaps between its marks, so its centre is a mean and needn't be a level. Weight in a distant band can pull a mark far out, and the centre too.", "Densities of states are of both spins, and are converged to about 5%, except beside narrow peaks and in dips. Those at the Fermi level are averaged over about 0.1 eV, so beside a steep edge they take in its tail.", "The rest of the states lies in shells that aren't named, such as most elements' outer s, or in no orbital, as between the atoms. Most metals' empty p shells aren't projected on, so their neighbours' counts and shares take in part of that weight.", "These states are calculated without spin–orbit coupling, which would split Ta 5d."], "structure": {"cell": {"a": 6.278, "b": 6.41, "c": 7.443, "alpha": 103.16, "beta": 104.4, "gamma": 112.9}, "sites": [["Ta", "2i", 0.0066, 0.2247, 0.3576], ["Ta", "2i", 0.3435, 0.4712, 0.1271], ["Ta", "2i", 0.3948, 0.0503, 0.2728], ["Ni", "1a", 0, 0, 0], ["Ni", "1h", 0.5, 0.5, 0.5], ["Ni", "2i", 0.058, 0.2041, 0.767], ["Ni", "2i", 0.1162, 0.6735, 0.9591], ["Ni", "2i", 0.2282, 0.6815, 0.3998], ["Ni", "2i", 0.2602, 0.5584, 0.7041], ["Ni", "2i", 0.3176, 0.1296, 0.5906], ["Ni", "2i", 0.3983, 0.1192, 0.9401]], "relaxed_in": "r²SCAN", "starting_structure": "a calculated one from the Open Quantum Materials Database"}, "values": {"filled_shells": {"Ta 5d": {"electrons_per_atom": 4.1, "centre_eV": -3.18, "lower_mark_eV": -5.3, "upper_mark_eV": -0.6}, "Ni 3d": {"electrons_per_atom": 8.8, "centre_eV": -2.42, "lower_mark_eV": -4.1, "upper_mark_eV": -1.0}}, "states_at_the_fermi_level_per_eV_per_atom": 0.63, "mean_states_per_eV_per_atom_in_ranges_from_the_fermi_level": {"−1.5 to 0 eV": 1.19, "−0.3 to 0 eV": 0.69, "0 to 0.3 eV": 0.62, "0 to 1.5 eV": 0.65}, "shares_at_the_fermi_level_percent": {"Ni 3d": 50, "Ta 5d": 36, "the rest": 14}, "states_at_the_fermi_level_per_eV_per_atom_of_its_element": {"Ta 5d": 0.75, "Ni 3d": 0.45}}, "ground_state": {"method": "r²SCAN", "program": "our DFT code", "energy_above_hull_meV_per_atom": 21, "magnetic_order": "none"}, "notes_on_the_results": {"notes": ["Within 1.5 eV of the Fermi level the density of states, per eV and atom and averaged over about 0.1 eV, is highest (2.52) at the lower end of that range. Within 1.5 eV of the Fermi level it is lowest (0.54) at +0.85 eV."]}, "run_times": {"this_property": ["Our DFT code, r²SCAN single point with density of states (20 atoms, 294 k-points, 1,440-point k-mesh for the density of states): 4.0 min on 16 vCPUs (AMD EPYC)."]}}